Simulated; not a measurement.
{"formula": "K5Pr4Si4O16F", "space_group": "I-4", "property": "phonon spectrum", "method": {"name": "harmonic phonons by finite displacements in r²SCAN", "program": "Our DFT code for the forces and phonopy 4.13 for the interpolation, with our own scripts for the force constants and sums", "known_error": "In our tests of r²SCAN on insulators without moments, the highest optical frequency at Γ, without any longitudinal shift, was typically 1.3% from the measured one (91 crystals) and the entropy at 298 K 1.2% (62), with nine in ten within about 6 and 4%, but one soft polar mode was 30% too low."}, "notes": ["The force constants are from frozen waves at 4 distinct wavevectors, on a superlattice that is at least 11 Å across.", "The LO–TO splitting is from Born charges and ε∞ found by perturbation theory in our DFT code with r²SCAN.", "The optical frequencies at Γ are without the shift of the longitudinal modes.", "The sums over the modes are given whether or not the crystal survives to each temperature, and leave out anharmonicity and thermal expansion.", "The sums also lack the part of the 4f electrons that are held in the core.", "An instability between the calculated wavevectors could be missed, as could a weak one to a uniform strain.", "The Debye temperature is that of a Debye spectrum with the same mean frequency, and can lie far from the usual one, which rests on the sound waves.", "The dispersion's lines are in the reciprocal axes of the conventional cell, and run from Γ up to the wave that doubles the primitive cell. A point with * is interpolated, which is least sure for the lowest branches, and can make a real mode imaginary. At ζ = 0 the longitudinal modes have their shift for that direction.", "Wavevectors q are in the reciprocal axes of the conventional cell. After ≡ comes the shortest equivalent one.", "Our tests of these vibrations against measurement had no crystal with a partly filled 4f shell in the core.", "The remaining notes are on the crystal's structure and ground state.", "Pr is calculated as trivalent, with its 4f electrons held in the core, so their moment and levels are left out. Its PAW file is pslibrary's, regenerated with an added f projector that was set by agreement with VASP.", "Pr's filled 4f level can really lie above the anions' bands, and narrow the gap greatly.", "The gap in r²SCAN is usually too narrow, unless a real 4f level lies inside it."], "structure": {"cell": {"a": 12.409, "c": 5.521}, "sites": [["K", "2a", 0, 0, 0], ["K", "8g", 0.0924, 0.3975, 0.5003], ["Pr", "8g", 0.1177, 0.8156, 0.4827], ["Si", "8g", 0.1042, 0.2453, 0.991], ["O", "8g", 0.0357, 0.2057, 0.7539], ["O", "8g", 0.0507, 0.1973, 0.2389], ["O", "8g", 0.116, 0.3764, 0.0046], ["O", "8g", 0.1997, 0.7737, 0.0538], ["F", "2b", 0, 0, 0.5]], "relaxed_in": "r²SCAN", "starting_structure": "a calculated one from the Materials Project"}, "values": {"has_imaginary_modes": false, "highest_frequency_cm-1": 992, "optical_frequencies_at_gamma_cm-1": [93, 96, 96, 100, 112, 117, 117, 124, 126, 126, 129, 137, 142, 144, 144, 145, 156, 158, 158, 158, 164, 168, 168, 172, 180, 185, 189, 189, 196, 197, 199, 199, 215, 215, 216, 217, 225, 225, 228, 230, 242, 242, 242, 247, 251, 255, 258, 258, 271, 271, 283, 360, 366, 370, 370, 401, 406, 433, 433, 485, 490, 496, 496, 510, 513, 520, 520, 538, 538, 538, 554, 844, 844, 844, 844, 880, 880, 882, 884, 902, 902, 908, 908, 934, 934, 934, 944], "highest_longitudinal_frequency_at_gamma_cm-1": 988, "frequencies_at_zone_boundary_cm-1": {"q = (1/2, 1/2, 0)": [47, 58, 66, 70, 93, 95, 99, 100, 102, 119, 121, 123, 129, 135, 137, 140, 141, 145, 145, 152, 154, 155, 163, 163, 167, 168, 178, 178, 186, 187, 190, 193, 195, 202, 210, 215, 218, 222, 224, 225, 229, 232, 235, 242, 243, 247, 247, 252, 256, 263, 267, 267, 305, 305, 361, 362, 370, 373, 399, 406, 431, 434, 486, 489, 501, 505, 510, 510, 524, 527, 538, 543, 551, 554, 843, 844, 845, 846, 879, 883, 884, 886, 900, 903, 909, 912, 935, 940, 956, 971], "q = (0, 0, 1) ≡ (1, 0, 0)": [60, 68, 70, 70, 71, 88, 88, 102, 117, 126, 126, 133, 133, 133, 137, 142, 142, 146, 149, 151, 151, 153, 155, 164, 164, 173, 173, 174, 175, 185, 194, 194, 198, 198, 199, 209, 221, 225, 226, 226, 230, 238, 240, 240, 240, 245, 247, 247, 250, 266, 278, 289, 296, 296, 363, 364, 364, 376, 403, 403, 419, 437, 488, 488, 496, 504, 512, 512, 516, 524, 541, 551, 554, 554, 844, 844, 845, 845, 873, 883, 883, 887, 900, 900, 903, 910, 943, 943, 952, 974], "q = (1/2, 0, 1/2)": [76, 84, 87, 92, 100, 103, 108, 114, 119, 121, 125, 128, 133, 134, 139, 142, 142, 146, 148, 151, 154, 160, 163, 164, 171, 172, 183, 184, 187, 195, 196, 199, 202, 203, 209, 216, 220, 224, 226, 233, 234, 235, 240, 246, 246, 249, 251, 254, 257, 272, 279, 283, 285, 286, 369, 377, 384, 386, 403, 410, 412, 418, 489, 490, 492, 498, 514, 519, 523, 527, 533, 539, 540, 548, 837, 839, 840, 843, 887, 890, 895, 899, 903, 904, 907, 908, 920, 946, 950, 988]}, "dispersion_cm-1": {"(ζ, 0, 0)": {"ζ = 0": [0, 0, 0, 93, 96, 96, 100, 112, 117, 117, 124, 126, 126, 129, 137, 142, 144, 145, 146, 156, 158, 158, 160, 164, 168, 169, 172, 180, 185, 189, 190, 196, 197, 199, 208, 215, 216, 217, 224, 225, 228, 230, 231, 242, 242, 247, 251, 255, 257, 258, 267, 271, 283, 323, 360, 366, 370, 370, 401, 406, 433, 433, 485, 490, 496, 507, 510, 513, 520, 537, 538, 539, 547, 554, 844, 844, 844, 846, 880, 882, 884, 887, 902, 902, 908, 924, 934, 935, 944, 977], "ζ = 1/2*": [36, 40, 77, 79, 81, 88, 98, 102, 113, 119, 123, 125, 129, 135, 138, 139, 141, 144, 146, 151, 154, 158, 160, 164, 167, 172, 174, 178, 183, 187, 190, 194, 195, 199, 208, 212, 219, 222, 224, 227, 229, 231, 235, 241, 242, 247, 250, 253, 255, 261, 266, 277, 291, 313, 360, 364, 368, 374, 400, 404, 428, 435, 487, 489, 497, 505, 511, 512, 520, 528, 539, 545, 551, 554, 843, 844, 845, 846, 877, 883, 883, 887, 901, 901, 906, 915, 936, 944, 947, 976], "ζ = 1": [60, 68, 70, 70, 71, 88, 88, 102, 117, 126, 126, 133, 133, 133, 137, 142, 142, 146, 149, 151, 151, 153, 155, 164, 164, 173, 173, 174, 175, 185, 194, 194, 198, 198, 199, 209, 221, 225, 226, 226, 230, 238, 240, 240, 240, 245, 247, 247, 250, 266, 278, 289, 296, 296, 363, 364, 364, 376, 403, 403, 419, 437, 488, 488, 496, 504, 512, 512, 516, 524, 541, 551, 554, 554, 844, 844, 845, 845, 873, 883, 883, 887, 900, 900, 903, 910, 943, 943, 952, 974]}, "(ζ, ζ, 0)": {"ζ = 0": [0, 0, 0, 93, 96, 96, 100, 112, 117, 117, 124, 126, 126, 129, 137, 142, 144, 145, 146, 156, 158, 158, 160, 164, 168, 169, 172, 180, 185, 189, 190, 196, 197, 199, 208, 215, 216, 217, 224, 225, 228, 230, 231, 242, 242, 247, 251, 255, 257, 258, 267, 271, 283, 323, 360, 366, 370, 370, 401, 406, 433, 433, 485, 490, 496, 507, 510, 513, 520, 537, 538, 539, 547, 554, 844, 844, 844, 846, 880, 882, 884, 887, 902, 902, 908, 924, 934, 935, 944, 977], "ζ = 1/4*": [29, 32, 54, 83, 89, 94, 98, 102, 117, 121, 123, 125, 126, 135, 137, 139, 141, 144, 146, 152, 155, 158, 162, 165, 168, 170, 176, 180, 182, 187, 189, 193, 195, 202, 206, 215, 220, 222, 224, 225, 226, 232, 233, 241, 243, 247, 250, 252, 257, 261, 266, 269, 291, 318, 360, 364, 370, 372, 400, 406, 432, 433, 485, 489, 498, 506, 510, 512, 521, 531, 538, 542, 550, 554, 843, 844, 845, 846, 879, 883, 884, 887, 901, 903, 908, 917, 934, 939, 949, 975], "ζ = 1/2": [47, 58, 66, 70, 93, 95, 99, 100, 102, 119, 121, 123, 129, 135, 137, 140, 141, 145, 145, 152, 154, 155, 163, 163, 167, 168, 178, 178, 186, 187, 190, 193, 195, 202, 210, 215, 218, 222, 224, 225, 229, 232, 235, 242, 243, 247, 247, 252, 256, 263, 267, 267, 305, 305, 361, 362, 370, 373, 399, 406, 431, 434, 486, 489, 501, 505, 510, 510, 524, 527, 538, 543, 551, 554, 843, 844, 845, 846, 879, 883, 884, 886, 900, 903, 909, 912, 935, 940, 956, 971]}, "(0, 0, ζ)": {"ζ = 0": [0, 0, 0, 93, 96, 96, 101, 112, 117, 117, 124, 126, 126, 129, 137, 143, 144, 144, 156, 157, 158, 158, 158, 164, 168, 168, 177, 180, 189, 189, 196, 196, 199, 199, 208, 215, 215, 217, 217, 225, 225, 228, 232, 242, 242, 247, 251, 252, 258, 258, 271, 271, 279, 327, 361, 366, 370, 370, 401, 406, 433, 433, 488, 490, 496, 496, 513, 520, 520, 522, 538, 539, 539, 554, 844, 844, 844, 845, 880, 880, 882, 895, 902, 908, 908, 934, 935, 935, 943, 988], "ζ = 1/2*": [76, 84, 84, 98, 99, 99, 107, 112, 121, 121, 125, 131, 132, 132, 141, 141, 143, 146, 150, 154, 154, 156, 162, 167, 167, 169, 185, 188, 188, 191, 195, 201, 202, 202, 214, 214, 217, 220, 226, 235, 236, 236, 241, 241, 246, 248, 254, 254, 257, 273, 281, 284, 284, 286, 369, 378, 378, 391, 406, 410, 410, 417, 490, 490, 491, 497, 516, 521, 521, 523, 537, 538, 538, 549, 837, 840, 840, 842, 886, 891, 891, 902, 903, 903, 906, 909, 923, 946, 946, 990], "ζ = 1": [60, 68, 70, 70, 71, 88, 88, 102, 117, 126, 126, 133, 133, 133, 137, 142, 142, 146, 149, 151, 151, 153, 155, 164, 164, 173, 173, 174, 175, 185, 194, 194, 198, 198, 199, 209, 221, 225, 226, 226, 230, 238, 240, 240, 240, 245, 247, 247, 250, 266, 278, 289, 296, 296, 363, 364, 364, 376, 403, 403, 419, 437, 488, 488, 496, 504, 512, 512, 516, 524, 541, 551, 554, 554, 844, 844, 845, 845, 873, 883, 883, 887, 900, 900, 903, 910, 943, 943, 952, 974]}}, "density_of_states": {"bin_width_cm-1": 50, "percent_of_modes": [1, 6, 15, 15, 15, 8, 1, 5, 4, 4, 9, 1, 0, 0, 0, 0, 4, 4, 7, 1]}, "mean_frequency_cm-1": 372, "mean_frequency_by_element_cm-1": {"K": 158, "Pr": 141, "Si": 591, "O": 451, "F": 215}, "debye_temperature_of_the_mean_frequency_K": 713, "widest_gap_cm-1": 282, "branch_groups": [{"branches": 54, "range_cm-1": [0, 327], "kinetic_energy_percent": {"O": 38, "K": 28, "Pr": 22}}, {"branches": 8, "range_cm-1": [360, 437], "kinetic_energy_percent": {"O": 96}}, {"branches": 12, "range_cm-1": [485, 555], "kinetic_energy_percent": {"O": 77, "Si": 22}}, {"branches": 4, "range_cm-1": [837, 846], "kinetic_energy_percent": {"O": 98}}, {"branches": 11, "range_cm-1": [873, 956], "kinetic_energy_percent": {"O": 56, "Si": 43}}, {"branches": 1, "range_cm-1": [971, 992], "kinetic_energy_percent": {"O": 57, "Si": 43}}], "zero_point_energy_meV_per_atom": 69.1, "vibrational_free_energy_meV_per_atom": {"50 K": 69, "100 K": 67, "200 K": 57, "298 K": 39, "600 K": -52, "1000 K": -227}, "vibrational_entropy_J_per_K_mol_atoms": {"50 K": 1.3, "100 K": 5.6, "200 K": 14.2, "298 K": 21.0, "600 K": 35.7, "1000 K": 47.7}, "isochoric_heat_capacity_J_per_K_mol_atoms": {"50 K": 3.3, "100 K": 9.2, "200 K": 15.5, "298 K": 18.8, "600 K": 22.8, "1000 K": 24.1}, "isochoric_specific_heat_at_298_K_J_per_g_K": 0.491, "mean_on_site_force_constant_N_per_m": {"K": 62, "Pr": 210, "Si": 737, "O": 258, "F": 56}, "rms_displacement_along_one_axis_at_298_K_Å": {"K": 0.099, "Pr": 0.071, "Si": 0.068, "O": 0.091, "F": 0.112}, "rms_displacement_along_one_axis_at_0_K_Å": {"K": 0.054, "Pr": 0.032, "Si": 0.041, "O": 0.059, "F": 0.068}, "rms_displacement_by_axis_at_298_K_Å": {"K": {"c": 0.103, "perpendicular to c": 0.097}, "Pr": {"c": 0.076, "perpendicular to c": 0.069}, "Si": {"c": 0.064, "perpendicular to c": 0.07}, "O": {"c": 0.092, "perpendicular to c": 0.091}, "F": {"c": 0.104, "perpendicular to c": 0.115}}}, "ground_state": {"method": "r²SCAN", "program": "our DFT code", "energy_above_hull_meV_per_atom": 0, "magnetic_order_without_4f_moments": "none"}, "notes_on_the_results": {"notes": ["The zone's boundary is listed only where a wave doubles the cell. The softest mode there has 58% of its kinetic energy on Pr, 19% on O and 13% on K, and moves the atoms mostly along c."]}, "run_times": {"this_property": ["Our DFT code, r²SCAN single point (30 atoms, 24 k-points): 24 s on 4 vCPUs (Intel Xeon).", "Our DFT code, r²SCAN single point, 205 runs: from 10 s (30 atoms, 24 k-points) to 28 s (60 atoms, 12 k-points) on 16 vCPUs, summing to 64 min.", "Our DFT code, r²SCAN DFPT permittivity and Born charges with their ground state (30 atoms, 24 k-points): 2.5 min on 16 vCPUs (AMD EPYC).", "phonopy, phonon spectrum and thermal properties from given force constants (30 atoms): 13 s on 4 vCPUs (AMD EPYC).", "phonopy, phonon density of states from given force constants (30 atoms): 6 s on 4 vCPUs (AMD EPYC).", "phonopy, phonon dispersion from given force constants (30 atoms): 2 s on 4 vCPUs (AMD EPYC).", "Together these used 18 vCPU-hours."]}}